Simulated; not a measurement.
{"formula": "Sc6RhPd5", "space_group": "Cmmm", "property": "orbital make-up of the electronic states", "method": {"name": "r²SCAN, with Löwdin's projections of the states", "program": "our DFT code", "known_error": "In our tests on 61 crystals, our DFT code and VASP agreed within 0.05 eV on a centre and 1 point on a share nine times in ten, but another choice of orbitals often changes a share by 10 to 60% of itself, and typically moves a centre by 0.1 eV, or by 0.3 for an early metal's d and 0.7 for a metal's p."}, "notes": ["Our DFT code projects the states on free atoms' orbitals, made orthogonal by Löwdin's method, and our own script averages over energy, so counts and shares are approximate.", "A shell's centre is the mean energy of the middle 80% of its filled states, over all its element's atoms, and its marks are the means around their 10% and 90% points. Its count includes its share of the bonds, so a formally empty shell has one too.", "Energies are from the Fermi level, and states are counted down to −12 eV, or −17 for Sc 3d. A shell may have gaps between its marks, so its centre is a mean and needn't be a level. Weight in a distant band can pull a mark far out, and the centre too.", "Densities of states are of both spins, and are converged to about 5%, except beside narrow peaks and in dips. Those at the Fermi level are averaged over about 0.1 eV, so beside a steep edge they take in its tail.", "The rest of the states lies in shells that aren't named, such as most elements' outer s, or in no orbital, as between the atoms. Most metals' empty p shells aren't projected on, so their neighbours' counts and shares take in part of that weight.", "The d shell of Sc is wide enough to take in part of the neighbours' states, so its weight in the filled states and at the Fermi level can be too high."], "values": {"filled_shells": {"Sc 3d": {"electrons_per_atom": 1.7, "centre_eV": -2.52, "lower_mark_eV": -4.5, "upper_mark_eV": -0.3}, "Rh 4d": {"electrons_per_atom": 8.5, "centre_eV": -2.8, "lower_mark_eV": -4.1, "upper_mark_eV": -1.8}, "Pd 4d": {"electrons_per_atom": 9.3, "centre_eV": -3.74, "lower_mark_eV": -4.6, "upper_mark_eV": -2.5}}, "states_at_the_fermi_level_per_eV_per_atom": 0.59, "mean_states_per_eV_per_atom_in_ranges_from_the_fermi_level": {"−1.5 to 0 eV": 0.45, "−0.3 to 0 eV": 0.55, "0 to 0.3 eV": 0.64, "0 to 1.5 eV": 1.09}, "shares_at_the_fermi_level_percent": {"Sc 3d": 52, "Pd 4d": 14, "Rh 4d": 5, "the rest": 29}, "states_at_the_fermi_level_per_eV_per_atom_of_its_element": {"Sc 3d": 0.61, "Rh 4d": 0.35, "Pd 4d": 0.2}}, "structure": {"cell": {"a": 4.637, "b": 13.904, "c": 6.57}, "sites": [["Sc", "4k", 0, 0, 0.2452], ["Sc", "8n", 0, 0.3355, 0.2475], ["Rh", "2b", 0.5, 0, 0], ["Pd", "2c", 0.5, 0, 0.5], ["Pd", "4i", 0, 0.1671, 0], ["Pd", "4j", 0, 0.1674, 0.5]], "relaxed_in": "r²SCAN", "starting_structure": "a calculated one from the Alexandria database"}, "ground_state": {"method": "r²SCAN", "program": "our DFT code", "energy_above_hull_meV_per_atom": 6, "magnetic_order": "none"}, "notes_on_the_results": {"notes": ["Within 1.5 eV of the Fermi level the density of states, per eV and atom and averaged over about 0.1 eV, is highest (1.69) at +1.15 eV. Within 1.5 eV of the Fermi level it is lowest (0.32) at the lower end of that range."]}, "run_times": {"this_property": ["Our DFT code, r²SCAN single point with density of states (12 atoms, 384 k-points, 2,250-point k-mesh for the density of states): 49 s on 16 vCPUs (AMD EPYC)."]}}